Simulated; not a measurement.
{"material": "LaS on InP(001)", "family": "metallic compounds on III–V and II–VI semiconductors", "design": {"semiconductor": "InP", "face": "(001)", "contact": "LaS"}, "name": "LaS on InP(001)", "semiconductor": "InP", "semiconductor_face": "(001)", "contact": "LaS", "contact_structure": "relaxed from COD 1539531", "contact_space_group": "Fm-3m", "spin": "none, so any magnetic order is left out", "terminating_element": null, "segregated_element": null, "method": "Periodic cells of alternating semiconductor and contact, each with two interfaces and its own orientation of the contact, which takes the strain. The learned potential PET-MAD chose each cell's endings and arrangement. Our DFT code then relaxed all but the semiconductor's middle in r²SCAN (PAW, 480 eV). A barrier joins r²SCAN's Fermi level to the bulk's HSE06 band edges through the electrostatic potential in that middle, with spin–orbit coupling in the valence edge. It and the interface energy are means of the cell's two interfaces. The interface energy is against the bulk semiconductor and the strained contact, whose strain energy is the learned potential's, at the chemical potentials given, which are in the middle of any range that is left free, and against the pure element for any added atoms. That with no reservoir has each cell at the potentials that favour it least, of those that the two crystals allow. A relaxation has settled once its forces are under 0.12 eV/Å and the next step promises under 0.03 eV, or once they are under 0.35 eV/Å and two steps have gained under 0.03 eV.", "check_against_measurements": {"summary": "This method failed its comparison with measurements on such contacts. Against 47 published barriers of cleanly laid contacts on III–V crystals, nearly all pure metals and two on an antimony-covered face, it was 0.30 eV off (root mean square), and 0.19 eV too low on average. The difference between two contacts on one crystal was 0.22 eV off, which is worse than the 0.17 eV of predicting none, though the difference between two semiconductors under one metal did beat that. These compounds, the ordered alloys and interface energies are unchecked. So these values are this method's, and aren't known to be a real contact's.", "properties": {}}, "notes": ["every interface is clean and at 0 K; the search lets the outer 3 to 4 Å of each crystal mix, which for a reactive metal can take up most or all of the contact, as that may be only 11 Å thick", "the search is short and can miss the lowest arrangement, and the barriers have no image lowering or band bending", "the k-mesh is shifted to leave out the zone's centre, so states at a band's very edge aren't sampled; a negative barrier means that the Fermi level lies in the band, and its size is rough", "VASP supplied the band edges' small steps from the k-mesh to the true extrema, and the spin–orbit shift"], "caution": "Some of these results are doubtful; see the notes after them.", "electron_barrier_eV": 0.75, "hole_barrier_eV": 0.58, "hse06_band_gap_eV": 1.34, "interface_energy_J_per_m2": 0.14, "interface_energy_with_no_reservoir_J_per_m2": 0.55, "values_are": "means over the cells", "cells_without_a_result": 0, "barrier_standard_error_eV": 0.26, "barrier_standard_error_is": "from the difference between a cell's two interfaces", "chemical_potentials_against_the_elements_eV": {"In": -0.38, "P": -0.38, "La": -2.44, "S": -2.44}, "cells": [{"contact_face": "(100)", "contact_strains_percent": [0.3, 0.3], "area_angstrom2": 69.7, "formula": "In32La20P36S20", "electron_barrier_eV": 0.89, "hole_barrier_eV": 0.45, "interface_energy_J_per_m2": 0.05, "rough_electron_barriers_at_the_semiconductors_upper_and_lower_faces_from_the_field_in_its_middle_eV": [1.39, 0.38], "k_mesh": [4, 4, 1], "largest_force_eV_per_angstrom": 0.07, "relaxation_settled": true, "thickest_mixed_layer_angstrom": 0.0, "contact_atoms": 40, "contact_atoms_over_3.6_angstrom_from_the_semiconductors": 28, "structure_from_the_learned_potential": {"lattice_angstrom": [[8.349, 0.0, 0.0], [0.0, 8.349, 0.0], [2.083, -2.094, 41.055]], "species": ["S", "S", "S", "S", "La", "La", "La", "La", "S", "S", "S", "S", "La", "La", "La", "La", "P", "P", "P", "P", "In", "In", "In", "In", "P", "P", "P", "P", "In", "In", "In", "In", "P", "P", "P", "P", "In", "In", "In", "In", "P", "P", "P", "P", "In", "In", "In", "In", "P", "P", "P", "P", "In", "In", "In", "In", "P", "P", "P", "P", "In", "In", "In", "In", "P", "P", "P", "P", "In", "In", "In", "In", "P", "P", "P", "P", "In", "In", "In", "In", "P", "P", "P", "P", "La", "La", "La", "La", "S", "S", "S", "S", "La", "La", "La", "La", "S", "S", "S", "S", "La", "La", "La", "La", "S", "S", "S", "S"], "cartesian_positions_angstrom": [[8.35, 8.35, -17.726], [4.176, 8.35, -17.726], [8.35, 4.177, -17.688], [4.175, 4.177, -17.688], [2.089, 2.084, -17.64], [2.09, 6.27, -17.64], [6.264, 6.27, -17.64], [6.264, 2.084, -17.64], [2.083, 6.077, -14.872], [6.258, 6.076, -14.872], [2.084, 2.27, -14.872], [6.259, 2.27, -14.872], [4.173, 4.174, -14.018], [8.347, 4.174, -14.018], [2.09, 8.348, -12.991], [6.264, 8.348, -12.991], [8.348, 6.341, -11.916], [8.35, 2.005, -11.918], [4.175, 2.006, -11.918], [4.173, 6.34, -11.917], [2.085, 6.2, -10.327], [6.259, 6.2, -10.327], [2.087, 2.142, -10.326], [6.261, 2.143, -10.326], [2.088, 8.346, -8.895], [6.264, 8.346, -8.895], [2.087, 4.172, -8.83], [6.262, 4.172, -8.83], [4.174, 4.174, -7.351], [4.175, 8.348, -7.417], [-0.0, 4.174, -7.351], [0.001, 8.348, -7.416], [4.176, 6.274, -5.906], [4.176, 2.072, -5.906], [0.001, 6.274, -5.905], [0.001, 2.072, -5.906], [6.262, 2.087, -4.428], [6.262, 6.262, -4.428], [2.087, 2.087, -4.428], [2.087, 6.262, -4.428], [6.262, 4.174, -2.952], [6.262, 0.0, -2.952], [2.087, 4.174, -2.952], [2.087, 0.0, -2.952], [0.0, 8.349, -1.476], [0.0, 4.174, -1.476], [4.174, 8.349, -1.476], [4.174, 4.174, -1.476], [0.0, 2.087, 0.0], [0.0, 6.262, 0.0], [4.174, 2.087, 0.0], [4.174, 6.262, 0.0], [2.087, 6.262, 1.476], [2.087, 2.087, 1.476], [6.262, 6.262, 1.476], [6.262, 2.087, 1.476], [2.087, 0.0, 2.952], [2.087, 4.174, 2.952], [6.262, 0.0, 2.952], [6.262, 4.174, 2.952], [4.174, 4.174, 4.428], [4.174, 8.349, 4.428], [0.0, 4.174, 4.428], [0.0, 0.0, 4.428], [4.175, 6.261, 5.887], [4.175, 2.087, 5.888], [0.0, 6.261, 5.887], [0.0, 2.087, 5.889], [6.26, 2.089, 7.393], [6.26, 6.264, 7.391], [2.086, 2.089, 7.393], [2.086, 6.263, 7.391], [2.087, -0.0, 8.844], [6.262, 4.176, 8.843], [6.262, 8.348, 8.844], [2.087, 4.176, 8.844], [8.348, 4.168, 10.345], [8.349, 8.342, 10.345], [4.174, 4.168, 10.345], [4.174, 8.342, 10.344], [8.343, 2.081, 11.81], [8.344, 6.255, 11.812], [4.169, 6.256, 11.811], [4.169, 2.081, 11.809], [6.253, 2.092, 13.823], [6.253, 6.266, 13.827], [2.079, 6.266, 13.827], [2.078, 2.092, 13.823], [4.164, 8.35, 14.637], [4.164, 4.172, 14.637], [8.339, 8.35, 14.637], [8.338, 4.172, 14.637], [4.167, 8.351, 17.44], [4.167, 4.173, 17.439], [8.342, 8.351, 17.44], [8.342, 4.173, 17.439], [2.079, 2.086, 17.385], [2.079, 6.261, 17.366], [6.253, 2.086, 17.385], [6.253, 6.261, 17.366], [6.258, 6.26, 20.351], [6.258, 2.086, 20.381], [2.083, 6.26, 20.351], [2.083, 2.086, 20.381], [4.168, 8.348, 20.416], [4.168, 4.173, 20.416], [8.343, 8.348, 20.416], [8.343, 4.173, 20.416]]}, "structure_relaxed_in_r2scan": {"lattice_angstrom": [[8.349, 0.0, 0.0], [0.0, 8.349, 0.0], [2.079, -2.091, 41.075]], "species": ["S", "S", "S", "S", "La", "La", "La", "La", "S", "S", "S", "S", "La", "La", "La", "La", "P", "P", "P", "P", "In", "In", "In", "In", "P", "P", "P", "P", "In", "In", "In", "In", "P", "P", "P", "P", "In", "In", "In", "In", "P", "P", "P", "P", "In", "In", "In", "In", "P", "P", "P", "P", "In", "In", "In", "In", "P", "P", "P", "P", "In", "In", "In", "In", "P", "P", "P", "P", "In", "In", "In", "In", "P", "P", "P", "P", "In", "In", "In", "In", "P", "P", "P", "P", "La", "La", "La", "La", "S", "S", "S", "S", "La", "La", "La", "La", "S", "S", "S", "S", "La", "La", "La", "La", "S", "S", "S", "S"], "cartesian_positions_angstrom": [[8.351, 8.352, -17.76], [4.176, 8.352, -17.76], [8.351, 4.177, -17.697], [4.176, 4.177, -17.696], [2.089, 2.082, -17.649], [2.089, 6.273, -17.649], [6.264, 6.273, -17.649], [6.264, 2.082, -17.649], [2.088, 6.078, -14.861], [6.262, 6.078, -14.861], [2.088, 2.273, -14.861], [6.262, 2.273, -14.861], [4.175, 4.175, -14.018], [8.349, 4.175, -14.018], [2.088, 8.35, -13.022], [6.262, 8.35, -13.022], [8.35, 6.345, -11.918], [8.35, 2.005, -11.918], [4.175, 2.005, -11.918], [4.175, 6.345, -11.918], [2.088, 6.208, -10.332], [6.262, 6.208, -10.332], [2.088, 2.14, -10.332], [6.263, 2.14, -10.332], [2.088, 8.349, -8.898], [6.262, 8.349, -8.898], [2.088, 4.174, -8.842], [6.262, 4.174, -8.842], [4.175, 4.174, -7.352], [4.175, 8.349, -7.417], [0.0, 4.174, -7.352], [0.0, 8.349, -7.418], [4.174, 6.276, -5.918], [4.174, 2.073, -5.918], [-0.0, 6.276, -5.919], [-0.0, 2.073, -5.919], [6.262, 2.087, -4.428], [6.262, 6.262, -4.428], [2.087, 2.087, -4.428], [2.087, 6.262, -4.428], [6.262, 4.174, -2.952], [6.262, 0.0, -2.952], [2.087, 4.174, -2.952], [2.087, 0.0, -2.952], [0.0, 8.349, -1.476], [0.0, 4.174, -1.476], [4.174, 8.349, -1.476], [4.174, 4.174, -1.476], [0.0, 2.087, 0.0], [0.0, 6.262, 0.0], [4.174, 2.087, 0.0], [4.174, 6.262, 0.0], [2.087, 6.262, 1.476], [2.087, 2.087, 1.476], [6.262, 6.262, 1.476], [6.262, 2.087, 1.476], [2.087, 0.0, 2.952], [2.087, 4.174, 2.952], [6.262, 0.0, 2.952], [6.262, 4.174, 2.952], [4.174, 4.174, 4.428], [4.174, 8.349, 4.428], [0.0, 4.174, 4.428], [0.0, 0.0, 4.428], [4.174, 6.262, 5.896], [4.174, 2.087, 5.896], [-0.0, 6.262, 5.895], [-0.0, 2.087, 5.895], [6.261, 2.086, 7.388], [6.261, 6.261, 7.388], [2.087, 2.086, 7.388], [2.087, 6.261, 7.388], [2.086, -0.001, 8.853], [6.26, 4.173, 8.853], [6.26, 8.348, 8.853], [2.086, 4.173, 8.853], [8.348, 4.173, 10.352], [8.348, 8.344, 10.352], [4.173, 4.173, 10.352], [4.173, 8.344, 10.352], [8.344, 2.085, 11.82], [8.344, 6.259, 11.825], [4.17, 6.259, 11.825], [4.17, 2.085, 11.82], [6.256, 2.085, 13.791], [6.256, 6.26, 13.799], [2.082, 6.26, 13.799], [2.082, 2.085, 13.791], [4.169, 8.35, 14.637], [4.169, 4.171, 14.637], [8.343, 8.35, 14.637], [8.343, 4.171, 14.637], [4.168, 8.348, 17.422], [4.168, 4.172, 17.422], [8.343, 8.348, 17.422], [8.343, 4.172, 17.422], [2.081, 2.086, 17.407], [2.081, 6.26, 17.384], [6.256, 2.086, 17.407], [6.256, 6.26, 17.384], [6.256, 6.26, 20.383], [6.256, 2.085, 20.407], [2.082, 6.26, 20.383], [2.082, 2.085, 20.407], [4.169, 8.349, 20.423], [4.169, 4.171, 20.422], [8.344, 8.349, 20.423], [8.344, 4.171, 20.422]]}}, {"contact_face": "(100)", "contact_strains_percent": [0.3, 0.3], "area_angstrom2": 87.1, "formula": "In41La25P47S23", "electron_barrier_eV": 0.62, "hole_barrier_eV": 0.72, "interface_energy_J_per_m2": 0.22, "rough_electron_barriers_at_the_semiconductors_upper_and_lower_faces_from_the_field_in_its_middle_eV": [0.52, 0.72], "k_mesh": [4, 4, 1], "largest_force_eV_per_angstrom": 0.098, "relaxation_settled": true, "thickest_mixed_layer_angstrom": 1.8, "contact_atoms": 48, "contact_atoms_over_3.6_angstrom_from_the_semiconductors": 30, "structure_from_the_learned_potential": {"lattice_angstrom": [[4.174, 8.349, 0.0], [-8.349, 4.174, 0.0], [0.149, 0.992, 41.379]], "species": ["S", "S", "La", "La", "S", "La", "La", "S", "S", "La", "S", "S", "S", "S", "La", "P", "La", "La", "La", "La", "In", "P", "P", "P", "P", "In", "In", "In", "In", "In", "P", "P", "P", "P", "P", "In", "In", "In", "In", "In", "P", "P", "P", "P", "P", "In", "In", "In", "In", "In", "P", "P", "P", "P", "P", "In", "In", "In", "In", "In", "P", "P", "P", "P", "P", "In", "In", "In", "In", "In", "P", "P", "P", "P", "P", "In", "In", "In", "In", "In", "P", "P", "P", "P", "P", "In", "In", "In", "In", "In", "P", "P", "P", "P", "P", "In", "In", "In", "In", "In", "P", "P", "P", "P", "P", "P", "La", "La", "La", "La", "P", "La", "S", "S", "S", "S", "La", "La", "La", "La", "S", "La", "S", "S", "S", "S", "La", "La", "La", "La", "La", "S", "S", "S", "S", "S"], "cartesian_positions_angstrom": [[-6.322, 4.57, -17.655], [0.346, 9.584, -17.58], [-2.582, 10.01, -17.665], [-0.877, 0.792, -17.623], [-3.014, 7.082, -17.509], [-3.419, 4.172, -17.594], [-5.917, 7.471, -17.601], [2.843, 6.224, -17.502], [-0.488, 3.714, -17.465], [-0.093, 6.647, -17.516], [-2.52, 10.038, -14.856], [-0.903, 0.716, -14.78], [-3.357, 4.168, -14.733], [-5.943, 7.519, -14.743], [0.335, 9.605, -14.567], [-0.145, 6.653, -14.539], [-0.46, 3.645, -14.275], [2.844, 6.242, -14.284], [-3.129, 7.127, -13.955], [-6.451, 4.306, -13.096], [-0.024, 7.277, -11.938], [-3.987, 10.343, -11.91], [0.107, 2.197, -11.855], [-0.046, 10.003, -11.776], [-4.385, 5.862, -11.769], [2.247, 6.362, -10.461], [-2.228, 6.219, -10.44], [-2.018, 2.036, -10.427], [-2.092, 10.302, -10.204], [-6.301, 6.418, -10.216], [-2.079, 4.149, -8.948], [-6.276, 4.172, -8.875], [2.1, 4.336, -8.845], [2.141, 8.362, -8.847], [-2.137, 8.227, -8.781], [0.026, 8.327, -7.396], [-4.156, 4.159, -7.435], [-4.207, 8.353, -7.32], [0.021, 0.005, -7.357], [-0.025, 4.203, -7.421], [-4.17, 2.082, -5.92], [-4.18, 6.226, -5.902], [-4.174, 10.449, -5.871], [0.006, 2.116, -5.91], [-0.001, 6.256, -5.896], [2.087, 6.262, -4.428], [-2.087, 2.087, -4.428], [-2.087, 6.262, -4.428], [-2.087, 10.436, -4.428], [-6.262, 6.262, -4.428], [2.087, 8.349, -2.952], [-2.087, 4.174, -2.952], [-2.087, 8.349, -2.952], [-6.262, 4.174, -2.952], [2.087, 4.174, -2.952], [-4.174, 8.349, -1.476], [0.0, 0.0, -1.476], [0.0, 4.174, -1.476], [0.0, 8.349, -1.476], [-4.174, 4.174, -1.476], [-4.174, 10.436, 0.0], [0.0, 2.087, 0.0], [0.0, 6.262, 0.0], [-4.174, 2.087, 0.0], [-4.174, 6.262, 0.0], [-2.087, 6.262, 1.476], [-2.087, 10.436, 1.476], [-6.262, 6.262, 1.476], [2.087, 6.262, 1.476], [-2.087, 2.087, 1.476], [-2.087, 8.349, 2.952], [-6.262, 4.174, 2.952], [2.087, 4.174, 2.952], [2.087, 8.349, 2.952], [-2.087, 4.174, 2.952], [0.0, 4.174, 4.428], [0.0, 8.349, 4.428], [-4.174, 4.174, 4.428], [-4.174, 8.349, 4.428], [0.0, 0.0, 4.428], [-0.013, 6.266, 5.893], [-4.167, 2.083, 5.915], [-4.183, 6.263, 5.898], [-4.139, 10.434, 5.904], [-0.022, 2.084, 5.898], [-6.282, 6.238, 7.364], [2.097, 6.281, 7.332], [-2.089, 2.108, 7.414], [-2.099, 6.263, 7.384], [-2.065, 10.419, 7.423], [1.966, 4.187, 8.774], [2.175, 8.333, 8.849], [-6.182, 4.181, 8.873], [-2.126, 4.199, 8.888], [-2.14, 8.317, 8.894], [0.059, 8.254, 10.23], [-4.381, 8.324, 10.268], [-4.064, 12.423, 10.346], [-0.048, 4.32, 10.349], [-4.151, 4.301, 10.462], [0.126, 10.362, 11.742], [-3.979, 10.32, 11.807], [0.01, 2.114, 11.838], [-4.316, 6.383, 11.938], [0.03, 6.348, 11.966], [-2.034, 1.758, 12.622], [-2.254, 8.29, 13.084], [2.884, 7.254, 14.006], [-0.461, 4.421, 14.012], [-6.063, 5.62, 14.221], [-2.399, 11.06, 14.834], [-3.696, 2.221, 14.836], [-6.01, 8.532, 14.886], [-3.146, 5.08, 15.018], [0.04, 7.694, 15.045], [-0.505, 1.676, 15.251], [-2.482, 10.994, 17.678], [-5.788, 8.492, 17.738], [0.047, 7.625, 17.875], [-3.229, 5.17, 17.855], [-3.687, 2.221, 17.873], [-0.732, 1.794, 17.962], [2.961, 7.211, 17.87], [-0.338, 4.724, 17.897], [-6.133, 5.577, 17.8], [-2.875, 8.076, 17.909], [-2.847, 8.068, 20.87], [2.988, 7.222, 20.863], [-3.682, 2.217, 20.843], [-6.178, 5.558, 20.775], [-0.339, 4.726, 20.89], [-2.435, 10.987, 20.755], [-0.756, 1.794, 20.863], [-3.261, 5.144, 20.826], [-5.772, 8.48, 20.785], [0.067, 7.649, 20.869]]}, "structure_relaxed_in_r2scan": {"lattice_angstrom": [[4.174, 8.349, 0.0], [-8.349, 4.174, 0.0], [0.149, 0.979, 41.403]], "species": ["S", "S", "La", "La", "S", "La", "La", "S", "S", "La", "S", "S", "S", "S", "La", "P", "La", "La", "La", "La", "In", "P", "P", "P", "P", "In", "In", "In", "In", "In", "P", "P", "P", "P", "P", "In", "In", "In", "In", "In", "P", "P", "P", "P", "P", "In", "In", "In", "In", "In", "P", "P", "P", "P", "P", "In", "In", "In", "In", "In", "P", "P", "P", "P", "P", "In", "In", "In", "In", "In", "P", "P", "P", "P", "P", "In", "In", "In", "In", "In", "P", "P", "P", "P", "P", "In", "In", "In", "In", "In", "P", "P", "P", "P", "P", "In", "In", "In", "In", "In", "P", "P", "P", "P", "P", "P", "La", "La", "La", "La", "P", "La", "S", "S", "S", "S", "La", "La", "La", "La", "S", "La", "S", "S", "S", "S", "La", "La", "La", "La", "La", "S", "S", "S", "S", "S"], "cartesian_positions_angstrom": [[-6.329, 4.577, -17.638], [0.345, 9.592, -17.581], [-2.592, 10.018, -17.664], [-0.876, 0.797, -17.611], [-3.014, 7.093, -17.494], [-3.422, 4.188, -17.593], [-5.92, 7.481, -17.598], [2.836, 6.239, -17.495], [-0.49, 3.727, -17.468], [-0.103, 6.66, -17.525], [-2.542, 10.028, -14.851], [-0.948, 0.754, -14.785], [-3.33, 4.17, -14.748], [-5.941, 7.555, -14.738], [0.303, 9.646, -14.56], [-0.136, 6.671, -14.575], [-0.445, 3.632, -14.23], [2.863, 6.264, -14.27], [-3.13, 7.111, -13.934], [-6.475, 4.306, -13.036], [-0.031, 7.219, -11.945], [-3.97, 10.312, -11.911], [0.099, 2.191, -11.838], [-0.035, 9.956, -11.777], [-4.386, 5.811, -11.771], [2.273, 6.362, -10.486], [-2.242, 6.227, -10.444], [-2.027, 2.021, -10.416], [-2.071, 10.295, -10.2], [-6.292, 6.416, -10.212], [-2.081, 4.148, -8.951], [-6.273, 4.17, -8.881], [2.099, 4.34, -8.851], [2.144, 8.344, -8.852], [-2.144, 8.224, -8.776], [0.024, 8.32, -7.398], [-4.158, 4.158, -7.434], [-4.21, 8.356, -7.315], [0.026, 0.002, -7.359], [-0.025, 4.199, -7.422], [-4.172, 2.078, -5.928], [-4.183, 6.229, -5.908], [-4.174, 10.45, -5.874], [0.008, 2.115, -5.917], [-0.001, 6.253, -5.9], [2.087, 6.262, -4.428], [-2.087, 2.087, -4.428], [-2.087, 6.262, -4.428], [-2.087, 10.436, -4.428], [-6.262, 6.262, -4.428], [2.087, 8.349, -2.952], [-2.087, 4.174, -2.952], [-2.087, 8.349, -2.952], [-6.262, 4.174, -2.952], [2.087, 4.174, -2.952], [-4.174, 8.349, -1.476], [0.0, 0.0, -1.476], [0.0, 4.174, -1.476], [0.0, 8.349, -1.476], [-4.174, 4.174, -1.476], [-4.174, 10.436, 0.0], [0.0, 2.087, 0.0], [0.0, 6.262, 0.0], [-4.174, 2.087, 0.0], [-4.174, 6.262, 0.0], [-2.087, 6.262, 1.476], [-2.087, 10.436, 1.476], [-6.262, 6.262, 1.476], [2.087, 6.262, 1.476], [-2.087, 2.087, 1.476], [-2.087, 8.349, 2.952], [-6.262, 4.174, 2.952], [2.087, 4.174, 2.952], [2.087, 8.349, 2.952], [-2.087, 4.174, 2.952], [0.0, 4.174, 4.428], [0.0, 8.349, 4.428], [-4.174, 4.174, 4.428], [-4.174, 8.349, 4.428], [0.0, 0.0, 4.428], [-0.014, 6.269, 5.899], [-4.171, 2.083, 5.92], [-4.176, 6.265, 5.903], [-4.131, 10.435, 5.911], [-0.018, 2.085, 5.902], [-6.276, 6.236, 7.355], [2.102, 6.276, 7.32], [-2.088, 2.115, 7.404], [-2.097, 6.274, 7.389], [-2.059, 10.413, 7.433], [1.974, 4.184, 8.771], [2.178, 8.338, 8.83], [-6.168, 4.189, 8.874], [-2.118, 4.205, 8.887], [-2.141, 8.319, 8.916], [0.08, 8.257, 10.224], [-4.393, 8.328, 10.289], [-4.07, 12.442, 10.316], [-0.035, 4.33, 10.34], [-4.138, 4.331, 10.465], [0.165, 10.383, 11.734], [-3.968, 10.358, 11.779], [0.016, 2.12, 11.825], [-4.267, 6.398, 11.969], [0.072, 6.347, 11.958], [-2.013, 1.824, 12.642], [-2.228, 8.395, 13.015], [2.903, 7.201, 14.029], [-0.486, 4.475, 14.01], [-6.093, 5.61, 14.173], [-2.409, 11.045, 14.847], [-3.673, 2.173, 14.834], [-6.042, 8.516, 14.899], [-3.186, 5.015, 15.057], [0.048, 7.644, 15.057], [-0.537, 1.659, 15.249], [-2.493, 10.986, 17.696], [-5.794, 8.48, 17.747], [0.034, 7.611, 17.876], [-3.245, 5.162, 17.863], [-3.698, 2.205, 17.871], [-0.746, 1.781, 17.952], [2.949, 7.207, 17.868], [-0.348, 4.709, 17.909], [-6.152, 5.565, 17.815], [-2.879, 8.063, 17.93], [-2.86, 8.067, 20.879], [2.989, 7.212, 20.868], [-3.693, 2.217, 20.856], [-6.184, 5.556, 20.814], [-0.344, 4.715, 20.895], [-2.439, 10.983, 20.754], [-0.762, 1.793, 20.874], [-3.266, 5.141, 20.832], [-5.775, 8.475, 20.787], [0.064, 7.635, 20.876]]}}], "notes_on_the_results": {"notes": ["in cells 1 and 2 the two interfaces together are rich in the semiconductor's anions, as the search could choose among a face's endings and add atoms; a real contact with fewer to draw on could have another barrier", "at hole barriers under 0.21 eV the Fermi level is inside r²SCAN's own valence band, whose holes may hold the barrier up", "in 1 of its 2 cells the two crystals have mixed, so the interface isn't abrupt: the barrier there is that of the mixed layer found, and not of the contact's own crystal and face, and the interface energy includes the heat of that reaction, as far as this thin cell and short search let it go", "the search could add or remove atoms at the chemical potentials given, as if from a reservoir, and the interface energy includes what that gained; had the two crystals been their only source, with pure elements left over, the same cells would give 0.55 J/m², or less if those elements reacted in turn"]}, "run_times": ["structure search with the learned potential PET-MAD, 3 runs (108 to 136 atoms): 341 to 631 s each on 16 vCPUs (AMD EPYC, Intel Xeon).", "r²SCAN relaxation in our DFT code, 2 runs (108 to 136 atoms): 59 to 302 s each on 16 vCPUs (AMD EPYC, Intel Xeon).", "r²SCAN single point in our DFT code (108 atoms): 480 s on 16 vCPUs (AMD EPYC).", "r²SCAN single point in our DFT code (136 atoms): 260 s on 16 vCPUs (AMD EPYC)."]}